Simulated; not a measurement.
{"formula": "C12H14N2O2", "space_group": "P-1", "property": "relaxed structure and formation energy", "method": {"name": "r²SCAN+rVV10", "program": "dft", "known_error": "On molecular and organic crystals with hydrogen in our tests, none with a Hubbard U, it put 14 formation energies 0.1 eV per atom below their measured enthalpies, and made volumes 5% too small, on average. Its competing phases and elements may have used any of our builds. Put on one zero, their energies agreed within 0.13 meV per atom in nine of ten, but about one magnetic run in fifty ended in another state."}, "notes": ["The hull is built from a list of measured and predicted phases of these elements, in the same method. Most of those were relaxed by a learned potential and then loosely by DFT, which in a few left the potential's cell as it was.", "The formation energy leaves out zero-point energy, which matters with so much hydrogen, and in our tests those of compounds rich in N–H bonds lay 0.06 to 0.19 eV per atom below their measured enthalpies.", "The cohesive energy is relative to free atoms, and not to free molecules.", "An organic compound can lie far above the hull and still keep, since its bonds change only over high barriers.", "The groups are judged by their atoms' distances, and leave out bonds to metals.", "A label such as C1 counts that element's sites, in the structure's order.", "The formation energy is relative to graphite, H₂ molecules, O₂ molecules and N₂ molecules.", "In a crystal of molecules, the gap in r²SCAN+rVV10 was typically 35 to 45% narrower than by G₀W₀ in our tests."], "values": {"formation_energy_eV_per_atom": -0.237, "energy_above_hull_meV_per_atom": 121, "cohesive_energy_eV_per_atom": 4.92, "band_gap_eV": 2.21, "gap_is_direct": true, "least_direct_gap_eV": 2.21, "density_g_per_cm3": 1.43, "volume_Å3_per_atom": 8.43, "magnetic_order": "none", "covalent_groups_of_non_metals_per_formula_unit": {"CHO2": 1, "C11H13N2": 1}, "dimensions_of_bonding": 0, "is_polar": false, "nearest_neighbours_Å": {"H–N": 1.01, "C–H": 1.08, "C–O": 1.25, "C–N": 1.34, "C–C": 1.36}, "neighbours": {"C1": "1 H at 1.11 Å and 2 O at 1.25 and 1.26 Å (O–C–O 127°)", "C2, C5 and C7": "1 N at 1.34 to 1.37 Å and 2 C at 1.39 to 1.49 Å", "C3, C4, C6 and C10": "1 H at 1.08 to 1.09 Å and 2 C at 1.36 to 1.43 Å (C–C–C 120 to 122°)", "C8 and C11": "3 C at 1.39 to 1.49 Å", "C9 and C12": "3 H at 1.09 to 1.10 Å and 1 C at 1.49 Å", "H1, H4, H6, H7, H8, H9, H10, H11, H12, H13 and H14": "1 C at 1.08 to 1.11 Å", "H2 and H3": "1 N at 1.01 to 1.02 Å, facing 1 O at 1.90 to 1.97 Å (N–H···O 167 to 175°)", "H5": "1 N at 1.06 Å, facing 1 O at 1.61 Å (N–H···O 172°)", "O1 and O2": "1 C at 1.25 to 1.26 Å", "N1": "2 H at 1.01 and 1.02 Å (119° apart) and 1 C at 1.35 Å", "N2": "1 H at 1.06 Å and 2 C at 1.34 and 1.37 Å (C–N–C 123°)"}, "lowest_mixture_of_other_formulas": [{"formula": "NH3·H2O", "space_group": "Pbca", "share_of_atoms": 0.467, "formation_energy_eV_per_atom": -0.675}, {"formula": "C", "share_of_atoms": 0.367}, {"formula": "CH4", "space_group": "I-43m", "share_of_atoms": 0.167, "formation_energy_eV_per_atom": -0.258, "structure_is_from": "the Materials Project"}], "energy_above_that_mixture_meV_per_atom": 121}, "structure": {"cell": {"a": 7.186, "b": 9.031, "c": 8.921, "alpha": 66.94, "beta": 86.08, "gamma": 72.1}, "sites": [["C", "2i", 0.0733, 0.2761, 0.1749], ["C", "2i", 0.1932, 0.7394, 0.3023], ["C", "2i", 0.1965, 0.5746, 0.3338], ["C", "2i", 0.2401, 0.7782, 0.4328], ["C", "2i", 0.2453, 0.451, 0.4911], ["C", "2i", 0.2869, 0.6564, 0.5867], ["C", "2i", 0.2902, 0.1649, 0.6708], ["C", "2i", 0.291, 0.488, 0.6229], ["C", "2i", 0.2912, -0.0054, 0.6868], ["C", "2i", 0.3325, 0.1983, 0.8018], ["C", "2i", 0.3378, 0.3578, 0.78], ["C", "2i", 0.3973, 0.3879, 0.92], ["H", "2i", 0.0139, 0.4124, 0.1536], ["H", "2i", 0.0966, 0.8369, 0.0645], ["H", "2i", 0.1198, 0.9852, 0.1367], ["H", "2i", 0.1591, 0.5439, 0.2361], ["H", "2i", 0.2242, 0.2587, 0.4234], ["H", "2i", 0.1724, 0.0038, 0.6105], ["H", "2i", 0.2381, 0.9071, 0.4047], ["H", "2i", 0.2757, 0.9171, 0.8131], ["H", "2i", 0.2915, 0.4967, 0.9355], ["H", "2i", 0.3219, 0.6881, 0.6844], ["H", "2i", 0.3611, 0.0973, 0.9219], ["H", "2i", 0.4142, 0.2774, 1.0333], ["H", "2i", 0.4306, 0.9314, 0.6484], ["H", "2i", 0.4627, 0.5851, 0.1022], ["O", "2i", 0.0051, 0.2289, 0.0825], ["O", "2i", 0.2037, 0.1857, 0.2887], ["N", "2i", 0.1502, 0.8623, 0.1508], ["N", "2i", 0.2504, 0.2889, 0.522]], "relaxed_in": "r²SCAN+rVV10", "before_relaxation": {"source": "a measured one from the Crystallography Open Database", "space_group": "P-1", "cell": {"a": 7.225, "b": 9.167, "c": 9.366, "alpha": 66.7, "beta": 89.88, "gamma": 76.13}, "sites": [["C", "2i", 0.0842, 0.2598, 0.1794], ["C", "2i", 0.1889, 0.7329, 0.2991], ["C", "2i", 0.1906, 0.5724, 0.3335], ["C", "2i", 0.24, 0.7754, 0.4221], ["C", "2i", 0.2422, 0.4542, 0.4858], ["C", "2i", 0.2897, 0.6608, 0.5693], ["C", "2i", 0.2935, 0.1746, 0.6615], ["C", "2i", 0.2927, 0.494, 0.6098], ["C", "2i", 0.297, 0.0041, 0.6814], ["C", "2i", 0.3403, 0.2113, 0.7846], ["C", "2i", 0.3434, 0.3688, 0.7614], ["C", "2i", 0.4044, 0.4025, 0.8959], ["H", "2i", 0.0177, 0.3676, 0.1581], ["H", "2i", 0.1144, 0.8281, 0.0765], ["H", "2i", 0.1438, 0.9514, 0.1345], ["H", "2i", 0.1571, 0.5428, 0.2549], ["H", "2i", 0.221, 0.273, 0.426], ["H", "2i", 0.2239, 0.0086, 0.5936], ["H", "2i", 0.2389, 0.8838, 0.4], ["H", "2i", 0.2423, 0.9511, 0.7756], ["H", "2i", 0.3106, 0.4938, 0.9011], ["H", "2i", 0.323, 0.692, 0.6468], ["H", "2i", 0.3701, 0.1281, 0.8848], ["H", "2i", 0.4155, 0.3069, 0.9915], ["H", "2i", 0.427, 0.9429, 0.6879], ["H", "2i", 0.4739, 0.5717, 0.1188], ["O", "2i", 0.0393, 0.205, 0.0903], ["O", "2i", 0.2034, 0.1946, 0.2927], ["N", "2i", 0.1435, 0.852, 0.1521], ["N", "2i", 0.2473, 0.2936, 0.5189]]}}, "measured": ["Measured at 295 K: a = 7.225 Å, b = 9.167 Å, c = 9.366 Å, α = 66.70°, β = 89.88° and γ = 76.13° (Su et al., Acta Crystallographica E, 2007; COD 2212871). The relaxed volume is 8.0% smaller. In the measured cell, the relaxed fractional coordinates put every atom but H within 0.28 Å of its measured place, and every H within 0.43 Å. A measured place of H is often rough, above all where it was found with X-rays, which hardly see H and put it too near the atom that it is bonded to."], "notes_on_the_results": {"notes": ["DFT reaches this structure both by itself and after a learned potential has taken the relaxation's first steps. No distortion of lower symmetry was looked for, except any that an order of spins or orbitals brings, so the crystal may be unstable against one.", "Its volume ends 8% smaller than in the measured structure from which it began. The calculation leaves out thermal and zero-point expansion.", "The strongest bonds, judged by their lengths, form separate C₁₁H₁₃N₂ and HCO₂ groups, and the shortest contact between those is H–O at 1.61 Å. Between atoms other than H it is O–N at 2.67 Å.", "Another structure of this formula, a measured one (COD 2231669) in space group C2/c, made of separate C₆H₇ON molecules, lies 22 meV per atom above the crystal.", "No moments survive from a start with parallel spins.", "The band gap is direct, at the zone-boundary point k = (0, 0, 0.5). The valence bands are as high at Γ, to within 0.01 eV. Here k is in the reciprocal axes of the conventional cell."]}, "run_times": {"relaxation_and_ground_state": ["The learned potential PET-MAD, first guess at the structure, which DFT may not use (60 atoms): 46 s on 4 vCPUs (AMD EPYC).", "r²SCAN+rVV10 single point, 2 runs (60 atoms, spin-polarised): 18 s (24 k-points) and 28 s (18 k-points) on 16 vCPUs (Intel Xeon).", "r²SCAN+rVV10 relaxation, 5 runs (60 atoms): from 9 s (24 k-points, 2 steps) to 34 s (18 k-points, 15 steps) on 16 vCPUs (Intel Xeon), summing to 93 s.", "r²SCAN+rVV10 single point with band energies, 2 runs (60 atoms, 24 k-points): 7 s (bands at 14 k-points) and 22 s (bands at 84 k-points) on 16 vCPUs (Intel Xeon).", "Together these used 48 vCPU-minutes."]}}